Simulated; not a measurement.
{"formula": "Sr2ZnBiSb", "space_group": "Cmc2_1", "property": "dielectric response", "method": {"name": "r²SCAN perturbation theory for the field, and r²SCAN+rVV10 finite displacements for the vibrations, at 0 K", "program": "dft", "known_error": "In our tests against measurements, in r²SCAN, electronic permittivities of main-group and closed-shell compounds were typically 4% too high (65 crystals), and static ones under 20 were 4% off (85, mostly measured at room temperature)."}, "notes": ["In our tests on crystals that have gaps under 1.5 eV and no Pb or Bi, the electronic permittivity was up to 40% off.", "The indices and the reflectance, at normal incidence, hold well below the gap and above the vibrations, and the polarisability is by Clausius and Mossotti's relation. A single permittivity is a mean over directions, and the single index and the reflectance follow from the mean electronic permittivity. The principal indices are listed lowest first, and the birefringence is their spread.", "Tensors have x along a and y in the plane of a and b, and a Born tensor is that of the atom at its site's listed position, with a row for each direction of the field. An element's sites are numbered in the structure's order.", "The listed frequencies are harmonic, at Γ and transverse, with each degenerate set given once. Stability away from Γ wasn't calculated.", "The static permittivity is for a cell that keeps its shape, so it leaves out any part from a piezoelectric strain.", "The remaining notes are on the crystal's structure and ground state.", "The ground state's two gaps alone don't show whether spin–orbit coupling has inverted the bands.", "Without spin–orbit coupling, the gap in r²SCAN+rVV10 of a compound of Pb, Bi or Po can be far wider than the real one, as it is in PbTe and Bi₂Te₃.", "With spin–orbit coupling a gap in r²SCAN+rVV10 is usually too narrow, unless the bands are inverted, so it needn't be nearer the real one than the gap without."], "caution": "Some of these results are doubtful; see the notes after them.", "structure": {"cell": {"a": 4.716, "b": 17.783, "c": 7.715}, "sites": [["Sr", "4a", 0, 0.0222, 0], ["Sr", "4a", 0, 0.2033, 0.3019], ["Zn", "4a", 0, 0.4126, 0.151], ["Bi", "4a", 0, 0.1661, 0.7372], ["Sb", "4a", 0, 0.4344, 0.7861]], "relaxed_in": "r²SCAN+rVV10", "starting_structure": "a calculated one from the Open Quantum Materials Database"}, "values": {"static_permittivity": 18.3, "electronic_permittivity": 11.8, "ionic_permittivity": 6.57, "refractive_index": 3.43, "principal_refractive_indices": [3.39, 3.405, 3.499], "birefringence": 0.109, "reflectance_below_the_gap": 0.301, "electronic_polarisability_Å3_per_formula_unit": 30.2, "static_permittivity_tensor": [[17.7, 0, 0], [0, 18.7, 0], [0, 0, 18.6]], "electronic_permittivity_tensor": [[12.2, 0, 0], [0, 11.6, 0], [0, 0, 11.5]], "born_charges_e": [{"site": "Sr1", "mean": 1.89, "tensor": [[2.2, 0, 0], [0, 1.29, -0.23], [0, -0.1, 2.19]]}, {"site": "Sr2", "mean": 2.55, "tensor": [[2.25, 0, 0], [0, 3.39, -0.47], [0, -0.65, 2.01]]}, {"site": "Zn", "mean": 1.83, "tensor": [[2.34, 0, 0], [0, 1.52, -0.19], [0, 0.28, 1.63]]}, {"site": "Bi", "mean": -3.0, "tensor": [[-3.5, 0, 0], [0, -3.03, -0.18], [0, 0.09, -2.47]]}, {"site": "Sb", "mean": -3.27, "tensor": [[-3.28, 0, 0], [0, -3.17, 0.41], [0, 0.26, -3.36]]}], "infrared_active_frequencies_cm-1": [49, 52, 60, 67, 74, 78, 85, 88, 93, 100, 101, 111, 118, 122, 125, 139, 139, 140, 140, 151, 155, 166], "permittivity_that_each_adds": [0.15, 0.03, 0.03, 0.5, 0.05, 0.05, 0.25, 0.0, 0.09, 0.29, 0.03, 0.64, 1.75, 0.12, 0.02, 0.56, 0.26, 1.58, 0.01, 0.05, 0.11, 0.0], "other_optical_frequencies_cm-1": [51, 88, 114, 121, 147], "highest_polar_longitudinal_frequency_cm-1": 169}, "ground_state": {"method": "r²SCAN+rVV10", "program": "dft", "energy_above_hull_meV_per_atom": 21, "magnetic_order": "none"}, "notes_on_the_results": {"notes": ["The least direct gap is only 0.50 eV in r²SCAN+rVV10, whose gaps are usually too narrow, and spin–orbit coupling is left out, so the electronic permittivity and the figures that follow from it may be far off.", "Of the 6.57 that the ions add to the mean permittivity, 1.75 comes from the vibration at 118 cm⁻¹ (kinetic energy 67% Sr, 19% Sb and 13% Bi), 1.58 from that at 140 cm⁻¹ (52% Zn, 20% Sb, 14% Bi and 13% Sr) and 0.64 from that at 111 cm⁻¹ (53% Sr, 24% Bi and 20% Zn). The lowest vibration that adds 0.1 or more is at 49 cm⁻¹ (73% Bi and 22% Sr), and adds 0.15. The polar vibrations' mean frequency, weighted by what each adds and taken over inverse squares, is 104 cm⁻¹.", "The lowest optical vibration's kinetic energy is 73% Bi and 22% Sr, and the highest one's 86% Sr.", "Spin–orbit coupling more than halves the gap in r²SCAN+rVV10, so these values, which leave it out, may be far off."]}, "run_times": {"this_property": ["r²SCAN+rVV10 finite-difference Γ-point phonons with their ground state (10 atoms, 144 k-points): 1.7 min on 16 vCPUs (AMD EPYC).", "r²SCAN DFPT permittivity and Born charges with their ground state (10 atoms, 144 k-points, further k-points of its own for the field's response): 1.7 min on 16 vCPUs (AMD EPYC).", "Together these used 54 vCPU-minutes."]}}